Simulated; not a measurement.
{"formula": "C4H5N3S", "space_group": "P2_1/c", "property": "spin–orbit splittings at the band edges", "method": {"name": "r²SCAN with spin–orbit coupling", "program": "dft", "known_error": "In our tests on 11 semiconductors with no atom heavier than tellurium, r²SCAN's split-off energies were typically 5% under the measured ones (in Carrier and Wei, arXiv:cond-mat/0403409), while its gaps are usually too narrow, and its spin splittings have had only one test against measurement (Sakano et al., arXiv:1205.3005)."}, "notes": ["The bands, and so the gap, were made self-consistent with spin–orbit coupling, with no atom moved.", "The crystal has an inversion, which with time reversal keeps every level twofold, so no band's spins are split.", "Coordinates of k are in the reciprocal axes of the conventional cell.", "The remaining notes are on the crystal's structure and ground state.", "In a crystal of molecules, the gap in r²SCAN+rVV10 was typically 35 to 45% narrower than by G₀W₀ in our tests."], "caution": "The crystal's structure or ground state is in some doubt; see the notes after the results.", "values": {"r²SCAN_gap_without_the_coupling_eV": 2.54, "r²SCAN_gap_with_the_coupling_eV": 2.54, "valence_top_at": "near k = (0, 0.12, 0)", "conduction_bottom_at": "zone-boundary point k = (0.5, 0, 0)", "valence_spin_splitting_meV": 0, "valence_spin_splitting_coefficient_α_eV_Å": 0, "conduction_spin_splitting_meV": 0, "conduction_spin_splitting_coefficient_α_eV_Å": 0}, "structure": {"cell": {"a": 7.613, "b": 6.989, "c": 11.299, "beta": 113.19}, "sites": [["C", "4e", 0.0799, 0.1764, 0.1196], ["C", "4e", 0.1048, 0.2164, 0.7295], ["C", "4e", 0.2445, 0.5097, 0.1546], ["C", "4e", 0.422, 0.7391, 0.5488], ["H", "4e", 0.0125, 0.0368, 0.1024], ["H", "4e", 0.0584, 0.2324, 0.3032], ["H", "4e", 0.2944, 0.7366, 0.4599], ["H", "4e", 0.4935, 0.601, 0.5644], ["H", "4e", 0.5206, 0.6504, 0.0452], ["N", "4e", 0.1339, 0.2444, 0.0296], ["N", "4e", 0.1875, 0.047, 0.7476], ["N", "4e", 0.218, 0.0849, 0.5459], ["S", "4e", 0.3618, 0.7293, 0.1861]], "relaxed_in": "r²SCAN+rVV10", "starting_structure": "a measured one from the Crystallography Open Database"}, "ground_state": {"method": "r²SCAN+rVV10", "program": "dft", "energy_above_hull_meV_per_atom": 316, "magnetic_order": "none"}, "notes_on_the_results": {"notes": ["Without the coupling, neither edge is a threefold level that lies clear of the other bands, so no split-off energy is given.", "The remaining notes are on the crystal's structure and ground state.", "Another structure of this formula, a measured one (COD 2226802) in space group P-1, made of separate C₄H₅N₃S molecules whose atoms are bonded differently, lies 107 meV per atom below the crystal."]}, "run_times": {"this_property": ["r²SCAN single point, 2 runs (52 atoms): 7 s (18 k-points) and 20 s (72 k-points) on 16 vCPUs (Intel Xeon).", "r²SCAN single point with band energies, 3 runs (52 atoms, 18 k-points): from 9 s (bands at 10 k-points) to 19 s (bands at 56 k-points) on 16 vCPUs, summing to 46 s.", "r²SCAN+SOC single point with band energies (52 atoms, 18 k-points, with a search for the band edges over many further k-points): 16 s on 16 vCPUs (Intel Xeon).", "Together these used 24 vCPU-minutes."]}}